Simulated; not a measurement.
{"formula": "RbSnP2S7", "space_group": "C2", "property": "magnetic ground state among collinear orders", "method": {"name": "r²SCAN+rVV10", "program": "dft", "known_error": "On insulators without a U in our tests, it told rightly whether a magnet has a net moment or is an antiferromagnet in 124 of 135, missed measured ordered moments by 0.4 μB on average, and gave an order to 9 of 22 that really have none. Its competing phases and elements may have used any of our builds. Put on one zero, their energies agreed within 0.13 meV per atom in nine of ten, but about one magnetic run in fifty ended in another state."}, "notes": ["The moments are spins alone, and a site's is that within a sphere whose radius is about 0.4 of its atom's shortest bond.", "A label such as S2 counts that element's sites, in the structure's order.", "The values with spin–orbit coupling rest on a further run, with no atom moved and the spins started along c. All the others leave it out."], "caution": "Some of these results are doubtful; see the notes after them.", "values": {"magnetic_order": "antiferromagnetic", "kind_of_order_is_decided_in_this_method": true, "net_moment_μB_per_formula_unit": 0.0, "site_moments_μB": {"Sn": [0.17, -0.17], "S2": [0.04, -0.04], "S3": [0.04, -0.04], "S4": [0.03, -0.03]}, "with_spin_orbit": {"sizes_of_spin_moments_μB": {"Sn": 0.16}}, "without_it_on_the_same_k_points": {"sizes_of_spin_moments_μB": {"Sn": 0.16}}, "list_of_orders": [{"order": "spins opposed in none of the Sn–Sn pairs at 6.36 Å and all at 6.71 Å", "energy_meV_per_magnetic_atom": -13.4}, {"order": "the ground state's order (spins opposed in all of the Sn–Sn pairs at 6.36 Å and all at 6.71 Å)", "energy_meV_per_magnetic_atom": -13.1}, {"order": "spins opposed in none of the Sn–Sn pairs at 6.36 Å and half at 6.71 Å", "energy_meV_per_magnetic_atom": -9.0}, {"order": "spins opposed in all of the Sn–Sn pairs at 6.36 Å and half at 6.71 Å", "energy_meV_per_magnetic_atom": -8.8}, {"order": "parallel spins", "energy_meV_per_magnetic_atom": 0}]}, "structure": {"cell": {"a": 8.852, "b": 10.077, "c": 6.363, "beta": 98.4}, "sites": [["Rb", "2a", 0, 0, 0], ["Sn", "2b", 0, 0.6102, 0.5], ["P", "4c", 0.1931, 0.2663, 0.5943], ["S", "2b", 0, 0.139, 0.5], ["S", "4c", 0.1333, 0.4223, 0.7632], ["S", "4c", 0.1729, 0.6498, 0.1946], ["S", "4c", 0.2083, 0.7997, 0.6666]], "relaxed_in": "r²SCAN+rVV10", "starting_structure": "a calculated one from the Alexandria database"}, "ground_state": {"method": "r²SCAN+rVV10", "program": "dft", "energy_above_hull_meV_per_atom": 45}, "notes_on_the_results": {"notes": ["By their coarse meshes of k-points, the list's energies can be several meV off.", "The crystal's relaxation moved far from the starting structure.", "Spins are opposed in all of the Sn–Sn pairs at 6.36 Å and in all at 6.71 Å. With its spins parallel, the net moment is 0.79 μB per formula unit, which counts the spin outside the spheres too.", "This is the lowest state found from 11 collinear starts. The list's distances and energies, per Sn, are from rougher runs with fewer k-points, on the structure relaxed from parallel spins. With the two compared states relaxed and with the full k-points, this state lies 14.0 meV per Sn below parallel spins. The order that is lowest in the list has no final run to set against this one, so the pattern of the opposed spins is in doubt. The list leaves out further states, from −1.1 up.", "In r²SCAN+rVV10, a gap as narrow as this crystal's is often half the real one, or less."]}}